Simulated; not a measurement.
{"formula": "Y3Rh2Ga4", "space_group": "C2/m", "property": "plasma frequency and Fermi velocity", "method": {"name": "r²SCAN", "program": "The DFT code and BoltzTraP2 26.3.1", "known_error": "In our tests on 28 metals, its plasma frequencies missed the measured ones by 13% in the median and were mostly too high, most of all in the magnets Fe and FeSn, at 1.7 and 2.6 times the measured."}, "notes": ["BoltzTraP2 interpolated the bands from 2378 irreducible k-points. The sums over the Fermi surface are at 300 K, without spin–orbit coupling. The plasma frequency is Drude's, unscreened. All electrons are taken to have one mean free path λ, which isn't calculated. Correlations that make electrons heavier are left out."], "values": {"plasma_frequency_eV": 3.74, "rms_fermi_velocity_1e5_m_per_s": 4.3, "resistivity_times_mean_free_path_1e-16_ohm_m2": 16.3, "lowest_plasma_frequency_eV": 2.72, "highest_plasma_frequency_eV": 4.77, "resistivity_times_mean_free_path_along_best_axis_1e-16_ohm_m2": 10.5, "resistivity_times_mean_free_path_along_worst_axis_1e-16_ohm_m2": 28.9}, "structure": {"cell": {"a": 10.804, "b": 4.211, "c": 8.509, "beta": 112.65}, "sites": [["Y", "2a", 0, 0, 0], ["Y", "4i", 0.3148, 0, 0.36], ["Rh", "4i", 0.3985, 0, 0.7336], ["Ga", "4i", 0.0216, 0, 0.3593], ["Ga", "4i", 0.2661, 0, 0.9251]], "relaxed_in": "r²SCAN", "starting_structure": "a calculated one from the Alexandria database"}, "ground_state": {"method": "r²SCAN", "program": "dft", "energy_above_hull_meV_per_atom": 52, "magnetic_order": "none"}, "notes_on_the_results": {"notes": ["The plasma frequency is 4.77 eV along b, 3.45 at 13° from the normal to the ab plane and 2.72 at 13° from a, with a root mean square of 3.74. On their own k-mesh, these sums have 0.58 states per eV and atom at the Fermi level.", "The resistivity times λ is 10.5 × 10⁻¹⁶ Ω m² along b, 18.6 at 18° from the normal to the ab plane and 28.9 at 18° from a, with a harmonic mean of 16.3."]}, "run_times": {"this_property": ["r²SCAN single point with band energies, 8 runs (9 atoms, 240 k-points): from 10 s (bands at 134 k-points) to 26 s (bands at 1,189 k-points) on 16 vCPUs (AMD EPYC), summing to 2.4 min.", "BoltzTraP2, band interpolation and Boltzmann transport, 4 runs (9 atoms, 6 bands): from 4 s (134 irreducible k-points) to 29 s (2,378 irreducible k-points) on 4 vCPUs (AMD EPYC), summing to 43 s.", "Together these used 42 vCPU-minutes."]}}